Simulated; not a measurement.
{"subject": "Diffusion of Cu along the Σ9 (114)[1-10] symmetric tilt boundary of Ta (bcc)", "series": ["Solutes and the host's own atoms diffusing along the Σ9 (114)[1-10] symmetric tilt boundary of Ta (bcc), in which the moving element changes", "Diffusion of Cu along grain boundaries of Ta (bcc), in which the boundary changes", "Diffusion of Cu along the Σ9 (114)[1-10] symmetric tilt boundary of metals, in which the host changes"], "method": "Plane-wave PAW r²SCAN, at a cutoff of 450 eV, with no spin–orbit coupling, zero-point energy, tunnelling or entropy. The periodic cell has 100 sites and one defect, 8.6 Å from its images. Its size is fixed, as are the atoms at its second boundary, 13.2 Å away. The perfect crystal's cell has 128 sites, and meshes that are about as dense. A learned potential proposed the defect's forms and the hops between them, some of several atoms at once, within about 4.5 Å of the boundary. An optimiser of ours then relaxed on r²SCAN's forces the forms that might be lowest, and the forms and saddles of the lowest routes, aiming at 0.03 eV/Å, on 6 k-points and with a Gaussian smearing of 0.25 eV. Those runs had no spin. For some lesser hop it found only a path that stays under the route's top, and no saddle. Hops in which atoms pass from site to site in a ring round the cell were left out. Each relaxed hop was traced from end to end, in steps that move no atom by more than about 1 Å, so a short one may have no points but its ends and its top. No frequencies were calculated. Each energy is a single point on 29 k-points, with a search for lower electronic states, extrapolated from a smearing of 0.15 eV. There the program solves a few k-points and interpolates to the rest, and the search's trials take a coarser mesh. The other methods are such single points on r²SCAN's deciding structures, on 29 k-points, scaled to their own volume of Ta: PBEsol (360 eV, lengths × 0.9924) and RPBE (360 eV, lengths × 1.0104). Lengths, charges and moments are r²SCAN's. A route is a chain of hops that carries Cu on without end, at least partly along the named direction, and its migration barrier is its highest point over that defect's lowest form. A guest and its vacancy or extra atom travel together, within about half the cell's width, so routes on which they part are left out. Each activation energy counts from the lowest state in its own cell, so where the boundary binds the mover it can have a higher one than the crystal and still carry more. An activation energy adds the cost of forming that defect from the lowest state of Cu in the same cell, with the host's atoms taken from or given to the perfect crystal.", "known_errors": "In random cases without a gap, a second search, twice as hard and on another potential, changed the easiest direction's value by 0.03 eV on average (2% of the mean value), and by over 0.1 eV in 4 of 32, and the other direction's by 0.02 eV on average (1% of the mean value), and by over 0.1 eV in 3 of 32. In tests, mostly of metals' grain boundaries, a new search in a cell of about twice the area changed the easiest direction's value by 0.15 eV on average (8% of the mean value), and by over 0.1 eV in 7 of 12, and the other direction's by 0.13 eV on average (6% of the mean value), and by over 0.1 eV in 3 of 11. One ordered boundary or interface at 0 K isn't a real one, which is more disordered and has many routes.", "lab_check": "This sort missed its lab check, of activation energies in metals. Differences between guests in one metal were off by 0.41 eV, or 148% of their measured size. Differences between metals' self-diffusion were off by 0.50 eV, or 54% of their measured size. Most guests' measurements are of the triple product, which includes segregation, and were compared with the route's top over the guest in the perfect crystal. The median of three of our higher-energy boundaries stood for a polycrystal. Each was taken in its easiest direction, though a real polycrystal needs the harder ones too.", "clean_boundary": {"method": "r²SCAN", "crystal": "bcc", "sigma": 9, "disorientation_deg": 38.94, "energy_J_m2": 1.257, "excess_volume_A": 0.2, "work_of_separation_J_m2": 4.51, "roomiest_hole_radius_A": 2.11, "roomiest_hole_radius_in_the_bulk_A": 1.85, "repeat_in_coincidence_cells": 3, "found_by": "A search of 17,600 trials on interatomic potentials, ranked by the learned PET-MAD, varied the grains' slide, the boundary's number of atoms and its repeat, at the crystal's composition. r²SCAN relaxed the lowest candidates, and this is the lowest of those that ended soundly, or the simplest that ties with it."}, "doubts": ["Some of these results are doubtful; see the notes after them."], "in_the_perfect_crystal": [{"defect": "Cu on a site", "searched": {"PET-MAD": {"starts": 5, "forms": 1}, "r²SCAN": {"forms": 1}}, "forms": [{"form": "A", "Cu": {"neighbours_A": {"Ta": [2.84, 2.84, 2.84, 2.84, 2.84, 2.84, 2.84, 2.84, 3.32, 3.32, 3.32, 3.32, 3.32, 3.32]}, "next_atom_beyond_those_A": 4.66, "Voronoi_volume_A3": 17.8, "from_the_nearest_Ta_site_A": 0.0, "Bader_charge_e": -0.8}, "over_the_lowest_form_eV": {"r²SCAN": 0.0}}], "lowest_form_over_the_lowest_state_of_Cu_here_eV": {"r²SCAN": 0.0, "PBEsol": 0.0, "RPBE": 0.0}}, {"defect": "Cu in place of Ta, with one Ta vacancy", "searched": {"PET-MAD": {"starts": 25, "forms": 5, "paths": 8}, "r²SCAN": {"forms": 2, "paths": 1}}, "forms": [{"form": "A", "Cu": {"neighbours_A": {"Ta": [2.81, 2.81, 2.81, 2.81, 2.83, 2.83, 2.83, 2.83, 3.23, 3.28, 3.28, 3.28, 3.28]}, "next_atom_beyond_those_A": 4.6, "Voronoi_volume_A3": 17.5, "from_the_nearest_Ta_site_A": 0.08, "Bader_charge_e": -0.92}, "emptiest_Ta_site_before_it_was_emptied": {"neighbours_A": {"Ta": [2.86, 2.86, 2.86, 2.86, 2.86, 2.86, 2.86, 2.86, 3.3, 3.3, 3.3, 3.3, 3.3, 3.3]}, "next_atom_beyond_those_A": 4.67, "Voronoi_volume_A3": 18.0}, "nearest_atom_to_that_site_now_A": 2.68, "Cu_to_that_A": 3.38, "over_the_lowest_form_eV": {"r²SCAN": 0.0}}, {"form": "B", "Cu": {"neighbours_A": {"Ta": [2.8, 2.8, 2.81, 2.82, 2.86, 2.86, 2.86, 3.22, 3.23, 3.23, 3.3, 3.3, 3.3]}, "next_atom_beyond_those_A": 4.59, "Voronoi_volume_A3": 18.9, "from_the_nearest_Ta_site_A": 0.03, "Bader_charge_e": -0.75}, "emptiest_Ta_site_before_it_was_emptied": {"neighbours_A": {"Ta": [2.86, 2.86, 2.86, 2.86, 2.86, 2.86, 2.86, 2.86, 3.3, 3.3, 3.3, 3.3, 3.3, 3.3]}, "next_atom_beyond_those_A": 4.67, "Voronoi_volume_A3": 18.0}, "nearest_atom_to_that_site_now_A": 2.66, "Cu_to_that_A": 2.89, "over_the_lowest_form_eV": {"r²SCAN": 0.4}}], "lowest_form_over_the_lowest_state_of_Cu_here_eV": {"r²SCAN": 2.7, "PBEsol": 2.75, "RPBE": 2.52}, "main_hops": [{"hop": 1, "between_forms": ["B", "B"], "atoms_that_move_A": [["Cu", 2.93]], "Cu_at_the_top": {"neighbours_A": {"Ta": [2.73, 2.73, 2.73, 2.74, 2.74, 2.74]}, "next_atom_beyond_those_A": 3.41, "Voronoi_volume_A3": 20.2, "Bader_charge_e": -0.61}, "top_over_its_two_ends_eV": {"r²SCAN": [0.78, 0.78]}, "top_over_the_lowest_form_eV": {"r²SCAN": 1.18}}], "lowest_route_in_any_direction": {"hops_in_a_repeat": 5, "repeat_A": 2.86, "highest_hop": 1, "migration_barrier_eV": {"r²SCAN": 1.18, "PBEsol": 1.07, "RPBE": 0.98}}}, {"defect": "Cu as an interstitial, or on a site beside an interstitial Ta atom", "searched": {"PET-MAD": {"starts": 77, "forms": 7, "paths": 227}, "r²SCAN": {"forms": 2, "paths": 4, "further_tops_looked_at": 16}}, "forms": [{"form": "A", "Cu": {"neighbours_A": {"Ta": [2.24, 2.35, 2.36, 2.62, 2.62]}, "next_atom_beyond_those_A": 3.12, "Voronoi_volume_A3": 15.0, "from_the_nearest_Ta_site_A": 1.36, "Bader_charge_e": -1.16}, "host_atoms_well_off_their_sites": 1, "over_the_lowest_form_eV": {"r²SCAN": 0.0}}, {"form": "B", "Cu": {"neighbours_A": {"Ta": [2.26, 2.27, 2.5, 2.51, 2.78, 2.79]}, "next_atom_beyond_those_A": 3.15, "Voronoi_volume_A3": 14.8, "from_the_nearest_Ta_site_A": 1.51, "Bader_charge_e": -1.17}, "over_the_lowest_form_eV": {"r²SCAN": 0.04}}], "lowest_form_over_the_lowest_state_of_Cu_here_eV": {"r²SCAN": 2.81, "PBEsol": 3.08, "RPBE": 2.91}, "main_hops": [{"hop": 1, "between_forms": ["A", "A"], "atoms_that_move_A": [["Cu", 2.37], ["Ta", 0.99], ["Ta", 0.92]], "Cu_at_the_top": {"neighbours_A": {"Ta": [2.26, 2.27, 2.5, 2.51, 2.77, 2.8]}, "next_atom_beyond_those_A": 3.14, "Voronoi_volume_A3": 14.8, "Bader_charge_e": -1.17}, "top_over_its_two_ends_eV": {"r²SCAN": [0.04, 0.04]}, "top_over_the_lowest_form_eV": {"r²SCAN": 0.04}}], "lowest_route_in_any_direction": {"hops_in_a_repeat": 2, "repeat_A": 3.3, "highest_hop": 1, "migration_barrier_eV": {"r²SCAN": 0.04, "PBEsol": 0.05, "RPBE": 0.05}}}], "at_the_boundary": [{"defect": "Cu on a site", "searched": {"PET-MAD": {"starts": 36, "forms": 20}, "r²SCAN": {"forms": 5}}, "forms": [{"form": "A", "Cu": {"height_A": 0.0, "neighbours_A": {"Ta": [2.62, 2.62, 2.73, 2.73, 2.85, 2.85, 2.86, 2.9, 2.9]}, "next_atom_beyond_those_A": 3.81, "Voronoi_volume_A3": 17.4, "from_the_nearest_Ta_site_A": 0.04, "Bader_charge_e": -1.03}, "over_the_lowest_form_eV": {"r²SCAN": 0.0}}], "lowest_form_over_the_lowest_state_of_Cu_here_eV": {"r²SCAN": 0.0, "PBEsol": 0.0, "RPBE": 0.0}}, {"defect": "Cu in place of Ta, with one Ta vacancy", "not_calculated": "The learned potential put this defect's forms, and any routes that it found, over 1 eV above another's."}, {"defect": "Cu as an interstitial, or on a site beside an interstitial Ta atom", "searched": {"PET-MAD": {"starts": 327, "forms": 88, "paths": 908}, "r²SCAN": {"forms": 20, "paths": 14, "further_tops_looked_at": 45}}, "forms": [{"form": "A", "Cu": {"height_A": 1.49, "neighbours_A": {"Ta": [2.39, 2.46, 2.53, 2.72, 2.72, 2.73, 2.73, 2.97]}, "next_atom_beyond_those_A": 3.24, "Voronoi_volume_A3": 15.4, "from_the_nearest_Ta_site_A": 1.5, "Bader_charge_e": -1.04}, "host_atoms_well_off_their_sites": 7, "over_the_lowest_form_eV": {"r²SCAN": 0.0}}, {"form": "B", "Cu": {"height_A": 1.49, "neighbours_A": {"Ta": [2.39, 2.46, 2.53, 2.73, 2.73, 2.73, 2.73, 2.97]}, "next_atom_beyond_those_A": 3.24, "Voronoi_volume_A3": 15.5, "from_the_nearest_Ta_site_A": 1.5, "Bader_charge_e": -1.04}, "host_atoms_well_off_their_sites": 8, "over_the_lowest_form_eV": {"r²SCAN": 0.03}}, {"form": "C", "Cu": {"height_A": 2.59, "neighbours_A": {"Ta": [2.65, 2.69, 2.71, 2.72, 2.73, 2.74, 2.87, 3.01, 3.05, 3.08, 3.27]}, "next_atom_beyond_those_A": 3.37, "Voronoi_volume_A3": 16.5, "from_the_nearest_Ta_site_A": 0.38, "Bader_charge_e": -0.85}, "Ta_atom_farthest_off_a_site": {"height_A": 1.45, "neighbours_A": {"Ta": [2.51, 2.57, 2.77, 2.79, 2.92, 2.93, 3.12, 3.14, 3.15], "Cu": [2.65]}, "next_atom_beyond_those_A": 3.4, "Voronoi_volume_A3": 17.0, "from_the_nearest_Ta_site_A": 1.46}, "Cu_to_that_A": 2.65, "host_atoms_well_off_their_sites": 2, "over_the_lowest_form_eV": {"r²SCAN": 1.07}}, {"form": "D", "Cu": {"height_A": 1.32, "neighbours_A": {"Ta": [2.38, 2.45, 2.46, 2.66, 2.68, 2.68, 2.74, 2.8, 2.9, 2.93]}, "next_atom_beyond_those_A": 3.91, "Voronoi_volume_A3": 13.9, "from_the_nearest_Ta_site_A": 0.88, "Bader_charge_e": -1.19}, "Ta_atom_farthest_off_a_site": {"height_A": 1.61, "neighbours_A": {"Cu": [2.38], "Ta": [2.62, 2.66, 2.79, 2.8, 2.93, 2.93, 3.06]}, "next_atom_beyond_those_A": 3.18, "Voronoi_volume_A3": 16.8, "from_the_nearest_Ta_site_A": 1.51}, "Cu_to_that_A": 2.38, "host_atoms_well_off_their_sites": 2, "over_the_lowest_form_eV": {"r²SCAN": 1.45}}], "main_hops": [{"hop": 1, "between_forms": ["one that isn't listed", "one that isn't listed"], "atoms_that_move_A": [["Cu", 2.81], ["Ta", 2.31], ["Ta", 1.33], ["Ta", 1.28]], "Cu_at_the_top": {"height_A": 2.97, "neighbours_A": {"Ta": [2.36, 2.43, 2.47, 2.53, 2.66]}, "next_atom_beyond_those_A": 3.04, "Voronoi_volume_A3": 16.1, "Bader_charge_e": -1.05}, "top_over_the_lowest_form_eV": {"r²SCAN": 1.94}}, {"hop": 2, "between_forms": ["D", "one that isn't listed"], "atoms_that_move_A": [["Cu", 1.46], ["Ta", 1.17], ["Ta", 0.93]], "Cu_at_the_top": {"height_A": 1.49, "neighbours_A": {"Ta": [2.47, 2.47, 2.5, 2.64, 2.65, 2.66, 2.73]}, "next_atom_beyond_those_A": 3.2, "Voronoi_volume_A3": 15.2, "Bader_charge_e": -1.01}, "top_over_the_lowest_form_eV": {"r²SCAN": 1.99}}, {"hop": 3, "between_forms": ["C", "D"], "atoms_that_move_A": [["Cu", 2.5], ["Ta", 2.34], ["Ta", 1.48], ["Ta", 1.24], ["Ta", 0.83]], "Cu_at_the_top": {"height_A": 1.45, "neighbours_A": {"Ta": [2.36, 2.37, 2.48, 2.54, 2.64, 2.66, 2.8, 2.81]}, "next_atom_beyond_those_A": 3.24, "Voronoi_volume_A3": 14.2, "Bader_charge_e": -1.15}, "top_over_its_two_ends_eV": {"r²SCAN": [0.94, 0.55]}, "top_over_the_lowest_form_eV": {"r²SCAN": 2.0}}], "lowest_route_along_[1-10]": {"hops_in_a_repeat": 7, "repeat_A": {"[1-10]": 7.01, "[22-1]": 4.96}, "highest_hop": 3, "migration_barrier_eV": {"r²SCAN": 2.0, "PBEsol": 2.0, "RPBE": 1.96}}, "lowest_route_along_[22-1]": {"hops_in_a_repeat": 7, "repeat_A": {"[1-10]": 7.01, "[22-1]": 4.96}, "highest_hop": 3, "migration_barrier_eV": {"r²SCAN": 2.0, "PBEsol": 2.0, "RPBE": 1.96}}}], "result": {"in the perfect crystal": {"carried_in_r²SCAN_by": "Cu as an interstitial, or on a site beside an interstitial Ta atom", "activation_energy_eV": {"r²SCAN": 2.85, "PBEsol": 3.13, "RPBE": 2.95}}, "along [1-10]": {"carried_in_r²SCAN_by": "Cu as an interstitial, or on a site beside an interstitial Ta atom", "activation_energy_eV": {"r²SCAN": 2.31, "PBEsol": 2.42, "RPBE": 2.33}}, "along [22-1]": {"carried_in_r²SCAN_by": "Cu as an interstitial, or on a site beside an interstitial Ta atom", "activation_energy_eV": {"r²SCAN": 2.31, "PBEsol": 2.42, "RPBE": 2.33}}, "segregation_energy_eV_negative_if_bound": {"r²SCAN": -0.76, "PBEsol": -0.8, "RPBE": -0.71}, "easiest_top_over_the_lowest_state_in_the_perfect_crystal_eV": {"r²SCAN": 1.56, "PBEsol": 1.62, "RPBE": 1.62}, "easiest_direction_less_the_perfect_crystal_eV": {"r²SCAN": -0.54, "PBEsol": -0.71, "RPBE": -0.63}, "agreement": "The methods agree on the sign. In r²SCAN, PBEsol and RPBE the activation energy is lower along the boundary. They span 0.17 eV, or 24% of the largest.", "with_the_segregation_energy_counted": {"about": "That difference plus the segregation energy is the change in the activation energy of the flux of Cu, while it's dilute and in equilibrium with the perfect crystal. A strongly bound one soon fills its sites, and then gains less.", "easiest_direction_less_the_perfect_crystal_eV": {"r²SCAN": -1.29, "PBEsol": -1.51, "RPBE": -1.33}, "agreement": "The methods agree on the sign. In r²SCAN, PBEsol and RPBE that flux has a lower activation energy along the boundary. They span 0.22 eV, or 15% of the largest."}, "log10_rates": {"about": "The common logarithm of (kT/h) exp(−E/kT), per second, with that activation energy as E. The prefactor is assumed, and entropies and correlation are left out, so it may be off by a few powers of ten.", "at_100_C": {"easiest direction": {"r²SCAN": -18.3, "PBEsol": -19.8, "RPBE": -18.6, "spread": 1.5}, "perfect crystal": {"r²SCAN": -25.6, "PBEsol": -29.4, "RPBE": -27.0, "spread": 3.8}}, "at_400_C": {"easiest direction": {"r²SCAN": -4.1, "PBEsol": -5.0, "RPBE": -4.3, "spread": 0.9}, "perfect crystal": {"r²SCAN": -8.2, "PBEsol": -10.3, "RPBE": -8.9, "spread": 2.1}}}}, "structures": {"of": "Cu as an interstitial, or on a site beside an interstitial Ta atom, at the boundary, relaxed in r²SCAN", "cell_A": [[7.0106, -4.9572, 0.0], [7.0106, 4.9572, 0.0], [0.0, 0.0, 26.3652]], "boundary_at_z_A": 13.18, "symbols": "Ta Ta Ta Ta Ta Ta Ta Ta Ta Ta Ta Ta Ta Ta Ta Ta Ta Ta Ta Ta Ta Ta Ta Ta Ta Ta Ta Ta Ta Ta Ta Ta Ta Ta Ta Ta Ta Ta Ta Ta Ta Ta Ta Ta Ta Ta Ta Ta Ta Ta Ta Ta Ta Ta Ta Ta Ta Ta Ta Ta Ta Ta Ta Ta Ta Ta Ta Ta Ta Ta Ta Ta Ta Ta Ta Ta Ta Ta Ta Ta Ta Ta Ta Ta Ta Ta Ta Ta Ta Ta Ta Ta Ta Ta Ta Ta Ta Ta Ta Ta Cu", "lowest_form_A": [[4.65, -1.36, 0.0], [6.61, 0.83, 0.0], [8.02, -3.71, 0.0], [9.34, -1.12, 0.0], [12.1, 0.83, 0.0], [9.35, 1.74, 0.0], [7.04, 3.59, 0.0], [3.67, 1.25, 0.0], [2.34, -0.85, 1.51], [6.89, -1.75, 1.57], [4.79, 3.21, 1.57], [4.79, 3.21, 24.79], [6.89, -1.75, 24.8], [2.34, -0.85, 24.85], [9.35, 0.32, 2.38], [6.89, -4.62, 2.41], [4.81, 0.34, 2.42], [9.36, -2.7, 2.71], [7.18, 2.4, 2.88], [4.51, -2.56, 2.88], [11.68, -0.28, 3.88], [7.05, -0.28, 3.89], [2.35, -0.25, 4.07], [7.03, -2.98, 4.6], [4.71, 1.97, 4.62], [9.36, 1.95, 4.66], [9.37, -0.86, 5.31], [6.98, 4.11, 5.37], [4.75, -0.84, 5.38], [7.06, 1.36, 6.16], [11.68, 1.36, 6.14], [2.38, 1.39, 6.19], [11.69, -1.39, 6.96], [2.37, -1.39, 6.93], [7.06, -1.38, 6.95], [9.38, 0.85, 7.8], [6.99, -4.18, 7.67], [4.77, 0.83, 7.74], [4.71, -1.95, 8.5], [9.41, -1.95, 8.46], [7.04, 2.96, 8.53], [11.75, 0.28, 9.23], [7.09, 0.26, 9.22], [2.38, 0.23, 9.09], [9.38, 2.72, 10.48], [7.13, -2.58, 9.91], [4.6, 2.5, 10.25], [9.59, -0.28, 10.75], [6.96, 4.62, 10.74], [4.83, -0.32, 10.76], [9.39, -4.03, 11.66], [6.93, 1.79, 11.63], [11.82, 1.79, 11.57], [9.33, 1.18, 13.17], [6.7, -0.74, 13.99], [7.01, -3.47, 13.15], [9.43, -1.69, 13.24], [3.73, -1.22, 13.24], [5.14, 4.16, 13.1], [4.67, 1.4, 13.24], [1.04, -1.17, 13.18], [11.76, 1.74, 14.82], [6.86, 1.9, 14.81], [9.29, -4.01, 14.71], [4.66, -0.27, 15.75], [6.83, 4.67, 15.61], [9.3, -0.24, 15.6], [4.45, 2.63, 16.12], [7.08, -2.44, 16.26], [9.3, 2.75, 15.94], [2.26, 0.29, 17.3], [6.99, 0.3, 17.11], [11.62, 0.32, 17.15], [6.96, 3.03, 17.86], [9.31, -1.91, 17.91], [4.63, -1.95, 17.9], [4.69, 0.87, 18.64], [6.92, -4.1, 18.66], [9.29, 0.89, 18.58], [7.0, -1.34, 19.41], [2.3, -1.36, 19.45], [11.63, -1.35, 19.4], [2.31, 1.41, 20.18], [11.63, 1.39, 20.22], [7.0, 1.39, 20.2], [4.71, -0.82, 20.99], [6.93, 4.14, 20.98], [9.32, -0.83, 21.05], [9.32, 1.98, 21.71], [4.66, 2.0, 21.75], [6.98, -2.96, 21.76], [2.32, -0.23, 22.3], [7.02, -0.26, 22.48], [11.65, -0.26, 22.49], [4.49, -2.55, 23.49], [7.17, 2.41, 23.49], [9.34, -2.69, 23.66], [4.8, 0.35, 23.94], [6.88, -4.62, 23.95], [9.34, 0.33, 23.99], [7.33, -0.9, 11.69]], "top_of_the_easiest_route_A": [[4.65, -1.36, 0.0], [6.61, 0.83, 0.0], [8.02, -3.71, 0.0], [9.34, -1.12, 0.0], [12.1, 0.83, 0.0], [9.35, 1.74, 0.0], [7.04, 3.59, 0.0], [3.67, 1.25, 0.0], [2.34, -0.85, 1.51], [6.89, -1.75, 1.57], [4.79, 3.21, 1.57], [4.79, 3.21, 24.79], [6.89, -1.75, 24.8], [2.34, -0.85, 24.85], [9.34, 0.34, 2.37], [6.88, -4.61, 2.41], [4.8, 0.35, 2.42], [9.34, -2.69, 2.71], [7.17, 2.41, 2.87], [4.49, -2.55, 2.87], [11.65, -0.26, 3.87], [7.01, -0.26, 3.88], [2.32, -0.23, 4.07], [6.98, -2.96, 4.6], [4.66, 2.0, 4.61], [9.33, 1.98, 4.65], [9.32, -0.82, 5.31], [6.94, 4.15, 5.37], [4.7, -0.81, 5.38], [6.99, 1.4, 6.14], [11.64, 1.39, 6.14], [2.31, 1.44, 6.18], [11.64, -1.35, 6.94], [2.3, -1.34, 6.95], [6.99, -1.35, 6.93], [9.29, 0.87, 7.74], [6.96, -4.11, 7.7], [4.67, 0.87, 7.75], [4.64, -1.89, 8.48], [9.32, -1.94, 8.47], [6.96, 3.04, 8.51], [11.64, 0.34, 9.18], [6.94, 0.32, 9.23], [2.28, 0.29, 9.2], [9.31, 2.6, 10.11], [7.01, -2.41, 10.03], [4.63, 2.55, 10.22], [6.97, 4.68, 10.78], [4.65, -0.2, 10.77], [9.23, -3.4, 11.57], [7.06, 1.85, 11.62], [11.78, 2.07, 11.45], [9.4, 1.26, 13.1], [7.02, -0.74, 12.72], [6.98, -3.5, 13.24], [9.85, -1.52, 13.34], [4.33, -1.44, 13.52], [5.8, 3.73, 13.3], [4.71, 1.23, 13.19], [1.59, -1.02, 13.09], [11.65, 0.95, 14.73], [7.12, 1.74, 14.72], [9.38, -3.75, 14.85], [4.85, -0.24, 15.76], [7.09, 4.58, 15.64], [9.23, -0.36, 15.64], [4.69, 2.66, 16.01], [6.98, -2.46, 16.18], [9.51, 2.62, 16.0], [2.38, 0.22, 17.27], [7.08, 0.28, 17.16], [11.72, 0.23, 17.26], [7.07, 2.98, 17.87], [9.37, -1.98, 17.87], [4.72, -2.0, 17.89], [4.76, 0.85, 18.6], [7.04, -4.14, 18.66], [9.36, 0.83, 18.6], [7.05, -1.39, 19.41], [2.39, -1.38, 19.43], [11.7, -1.4, 19.43], [2.38, 1.39, 20.17], [11.7, 1.35, 20.22], [7.06, 1.36, 20.23], [4.76, -0.84, 20.99], [6.99, 4.12, 21.0], [9.36, -0.86, 21.05], [9.37, 1.95, 21.71], [4.7, 1.97, 21.75], [7.03, -2.98, 21.76], [2.36, -0.25, 22.3], [7.05, -0.28, 22.49], [11.68, -0.28, 22.49], [4.52, -2.56, 23.49], [7.19, 2.4, 23.49], [9.35, -2.7, 23.66], [4.81, 0.34, 23.94], [6.89, -4.62, 23.95], [9.36, 0.32, 24.0], [9.1, -0.3, 10.67], [11.34, -0.24, 11.73]]}, "notes_on_the_results": {"doubts": ["For Cu as an interstitial, or on a site beside an interstitial Ta atom, at the boundary: in this narrow cell it can travel through its periodic image, by a closed row of displaced atoms or by leaving a part of itself behind, which is no lone defect's route. Such forms, and the hops whose proposed paths do so, were set aside. ", "For Cu as an interstitial, or on a site beside an interstitial Ta atom, at the boundary: its highest hop along [1-10] moves 5 atoms at once, by 8.4 Å in all, in a cell only 8.6 Å wide, so its barrier may depend on that width.", "For Cu as an interstitial, or on a site beside an interstitial Ta atom, at the boundary: its highest hop along [22-1] moves 5 atoms at once, by 8.4 Å in all, in a cell only 8.6 Å wide, so its barrier may depend on that width."]}, "run_times": ["search for forms and paths on the learned potential PET-MAD, 35 runs (100 to 129 atoms): 1 to 1,557 s each on 8 vCPUs (AMD EPYC, AMD EPYC 9755, Intel Xeon).", "search for forms and paths on the learned potential PET-MAD, 3 runs (99 to 101 atoms): 2,648 to 4,240 s each on 16 vCPUs (AMD EPYC 9755).", "force constants on the learned potential PET-MAD, from which DFT's optimiser starts, 20 runs (100 to 101 atoms): 33 to 208 s each on 8 vCPUs (AMD EPYC 9755).", "r²SCAN relaxations of forms, paths and saddles in the DFT code, 27 runs (100 to 101 atoms): 11 to 284 s each on one H100.", "r²SCAN single point, with a search for lower electronic states, in the DFT code, 13 runs (100 to 128 atoms): 48 to 70 s each on one H100.", "PBEsol stresses of the perfect crystal, for its lattice, in the DFT code (1 atoms): 38 s on 16 vCPUs (Intel Xeon).", "PBEsol single point, with a search for lower electronic states, in the DFT code, 6 runs (100 to 101 atoms): 1,358 to 2,069 s each on 8 vCPUs (AMD EPYC 9755).", "RPBE stresses of the perfect crystal, for its lattice, in the DFT code (1 atoms): 9 s on 16 vCPUs (Intel Xeon).", "RPBE single point, with a search for lower electronic states, in the DFT code, 6 runs (100 to 101 atoms): 1,418 to 2,216 s each on 8 vCPUs (AMD EPYC 9755).", "r²SCAN relaxations of forms, paths and saddles in the DFT code, 18 runs (127 to 129 atoms): 396 to 10,937 s each on 8 vCPUs (AMD EPYC, AMD EPYC 9755, Intel Xeon, Intel Xeon 6975P-C).", "r²SCAN single point, with a search for lower electronic states, in the DFT code, 4 runs (128 to 129 atoms): 1,254 to 1,582 s each on 16 vCPUs (AMD EPYC 9755, Intel Xeon 6975P-C).", "PBEsol single point, with a search for lower electronic states, in the DFT code, 7 runs (127 to 129 atoms): 18 to 26 s each on one H100.", "RPBE single point, with a search for lower electronic states, in the DFT code, 7 runs (127 to 129 atoms): 17 to 30 s each on one H100."]}